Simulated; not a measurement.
{"formula": "Tl8Br4Cl3F", "space_group": "C2/m", "property": "electric field gradients and quadrupole couplings", "method": {"name": "r²SCAN+rVV10", "program": "dft", "known_error": "In our tests on 74 crystals, 83 quadrupole couplings of various elements lay typically 10% from the measured ones, and within 25% four times in five, though small ones can be far off."}, "notes": ["The gradients are for atoms at rest. Vzz is the tensor's principal value of largest size. A coupling is the size of eQVzz/h, for the isotope's tabulated quadrupole moment Q (Stone, IAEA, INDC(NDS)-0833, 2021). A site's number counts its element's sites in the structure's order.", "Spin–orbit coupling is left out, which can move the gradients at and beside Tl. In our tests it moved some heavy elements' by next to nothing, and Bi's in Bi₂Se₃ by over half.", "We haven't compared a gradient at Tl1, Tl2 and Tl3 with measurement, so the known error doesn't cover it.", "The remaining notes are on the crystal's structure and ground state.", "Without spin–orbit coupling, the gap in r²SCAN+rVV10 of a halide of Tl or Pb is typically about 10% too narrow.", "With spin–orbit coupling a gap in r²SCAN+rVV10 is usually too narrow, so it needn't be nearer the real one than the gap without."], "caution": "Some of these results are doubtful; see the notes after them.", "values": {"sites": {"Tl1": {"Vzz_1e21_V_per_m2": 3.22, "asymmetry": 0.02}, "Tl2": {"Vzz_1e21_V_per_m2": -0.56, "asymmetry": 0.66}, "Tl3": {"Vzz_1e21_V_per_m2": 3.41, "asymmetry": 0.16}, "Br1": {"Vzz_1e21_V_per_m2": 5.56, "asymmetry": 0.16, "isotope": "79Br", "quadrupole_coupling_size_MHz": 41.5, "highest_NQR_line_MHz": 20.9}, "Br2": {"Vzz_1e21_V_per_m2": 4.17, "asymmetry": 0.74, "isotope": "79Br", "quadrupole_coupling_size_MHz": 31.1, "highest_NQR_line_MHz": 16.9}, "Br3": {"Vzz_1e21_V_per_m2": 2.27, "asymmetry": 0.51, "isotope": "79Br", "quadrupole_coupling_size_MHz": 16.9, "highest_NQR_line_MHz": 8.82}, "Cl1": {"Vzz_1e21_V_per_m2": -1.67, "asymmetry": 0.84, "Vzz_axis": "at 79° to its shortest bond (to Tl)", "isotope": "35Cl", "quadrupole_coupling_size_MHz": 3.3, "highest_NQR_line_MHz": 1.83}, "Cl2": {"Vzz_1e21_V_per_m2": -1.01, "asymmetry": 0.7, "Vzz_axis": "at 73° to its shortest bond (to Tl)", "isotope": "35Cl", "quadrupole_coupling_size_MHz": 1.99, "highest_NQR_line_MHz": 1.07}, "F": {"Vzz_1e21_V_per_m2": -1.18, "asymmetry": 0.1}}}, "structure": {"cell": {"a": 15.462, "b": 9.032, "c": 9.012, "beta": 124.47}, "sites": [["Tl", "4i", 0.2553, 0, 0.2468], ["Tl", "4i", 0.2449, 0, 0.7548], ["Tl", "8j", 0.0043, 0.277, 0.7195], ["Br", "2a", 0, 0, 0], ["Br", "2b", 0, 0.5, 0], ["Br", "4f", 0.25, 0.25, 0.5], ["Cl", "2c", 0, 0, 0.5], ["Cl", "4e", 0.25, 0.25, 0], ["F", "2d", 0, 0.5, 0.5]], "relaxed_in": "r²SCAN+rVV10", "starting_structure": "a calculated one from the Alexandria database"}, "ground_state": {"method": "r²SCAN+rVV10", "program": "dft", "energy_above_hull_meV_per_atom": 59, "magnetic_order": "none"}, "notes_on_the_results": {"notes": ["By Löwdin's projections, Cl1's p orbital along the axis of Vzz holds 1.84 electrons, and the two across it 1.79 each on average; Cl2's p orbital along the axis of Vzz holds 1.83 electrons, and the two across it 1.80 each on average. These counts move charge from anions to cations, so they compare only between sites with like neighbours, and to about 0.03 electron. In our tests an imbalance of under 0.2 electron followed the gradient poorly.", "Where the asymmetry is near 1, Vzz's sign and axis say little."]}, "run_times": {"this_property": ["r²SCAN+rVV10 single point with electric field gradients (16 atoms, 72 k-points): 15 s on 16 vCPUs (Intel Xeon).", "r²SCAN+rVV10 single point (16 atoms, 72 k-points): 21 s on 16 vCPUs (Intel Xeon).", "Together these used 9.6 vCPU-minutes."]}}